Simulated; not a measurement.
{"title": "Selective deposition: Ru(EtCp)₂ [bis(ethylcyclopentadienyl)ruthenium] on a layer of the inhibitor C₆H₆ [benzene] on bare Ru(0001)", "layer": {"each_molecule_binds_by": "C₆H₆ → C₆H₆*", "molecules_in_the_full_cell": 4, "molecules_per_nm2": 2.5, "note": "The layer is taken as given here, whether or not it would form and last at a process's temperature."}, "notation": "A star marks what is bound to the surface, and an inhibitor's group is written as its formula in square brackets.", "series": [{"series": "Selective deposition: Ru(EtCp)₂ [bis(ethylcyclopentadienyl)ruthenium] on a layer of C₆H₆ [benzene] on each surface", "what_changes": "the surface"}, {"series": "Selective deposition: each precursor on a layer of C₆H₆ [benzene] on bare Ru(0001)", "what_changes": "the precursor"}, {"series": "Selective deposition: Ru(EtCp)₂ [bis(ethylcyclopentadienyl)ruthenium] on a layer of each inhibitor on bare Ru(0001)", "what_changes": "the inhibitor"}], "method": {"slab": "The slab was cut from the bulk crystal, with 4 atomic layers. The lowest 2 are held at the bulk's places. Its pattern was then repeated in a wider cell. Learned potentials proposed the layer's packing. For this record DFT relaxed all but the 50 held atoms of the slab's 148 (Ru₁₀₀C₂₄H₂₄), in a periodic cell of 13.49 by 13.49 Å at 120° (1.57 nm²) that is 30 Å high. Those atoms and that height are the full layer's.", "dft": "Plane-wave PAW DFT, with a cutoff of 510 eV (around which the plane waves fade out), a 2×2 mesh of k-points shifted from Γ by 0.5 and 0.5 of a step, Gaussian smearing of 0.2 eV and a dipole correction. Each gas is one molecule in a box, at the same cutoff. Structures were converged on r²SCAN+rVV10's own forces, to 0.05 eV/Å, or at worst 0.1, unless a doubt says otherwise, by our optimiser, in which a learned potential only chooses the next point. Each energy is then a single point with a search for lower electronic states, magnetic ones included. The values in optB88-vdW and rev-vdW-DF2 are such single points on r²SCAN+rVV10's structures, and not those methods' own minima or saddles.", "search": "The structures were proposed by the potential PET-MAD (PET-MAD-S 1.6, learned from r²SCAN without spin), with D3(BJ) added. For binding, the whole precursor was dropped on the layer from up to 32 starts, and the lowest were briefly annealed with the layer. A reaction's own start counts as bound too, unless the potential's way in to it has a hump that would hinder it. A lower start behind such a hump is noted, or listed as a reaction if it binds by over 1.8 eV. Each search's energies count from the lowest, in DFT, of a few forms of the layer alone, among them any lower one that it had itself made. These reactions were searched, unless a note says otherwise: the sort that is fastest on the clean face and up to two others, at the roomiest places that the layer leaves, and the likeliest of a few sorts of attack on the inhibitor. For each, the precursor was lowered into the layer from up to 32 starts, held with its bonds half made, and annealed. The lowest structures were climbed to saddles, or scanned along those bonds. Where the top was low, the precursor was also drawn back out by stages, to look for a higher point on its way in. DFT then converged the best path's top and its products, but didn't follow the path between them. A saddle has a negative curvature in DFT along the reacting bonds, and may have soft unstable motions besides. Where none was reached, the top is a structure that springs held, without the springs' energy, which can lie above or below the true saddle. Where the way in has a top too, the values are for the one whose free energy at 500 K is estimated to be higher, and each rate takes whichever is higher by its own method and temperature. A second learned potential also annealed some of the best structures, and its structure is used where DFT found that clearly lower. A lower pose or path, or another reaction altogether, may exist.", "states": "All of these are r²SCAN+rVV10's, unless a key names another method. An atom's number is its place in the cell, and a bonded neighbour is any atom within about 1.3 times the sum of the covalent radii, which at a saddle can be a mere contact. Energies count from the surface before the step, with any arriving gas far away. The dipole is the whole cell's, and is positive where its positive end is on top. The room above a site is the mean distance to the inhibitors' nearest heavy atom from points 1.5, 3 and 4.5 Å above it, each counted up to 6 Å. Positions are those of the precursor and the atoms that hold it, with the vacuum along +z.", "rates": "Rates are by transition-state theory, from each named method's energies on r²SCAN+rVV10's structures, with a value for each temperature. The spread is the range of the methods' logarithms. rev-vdW-DF2 and optB88-vdW are close kin, so their agreement shows little. Gases are ideal, with their translation, rigid rotation, symmetry number and spin. Estimated vibrations come from a rule of ours, which turns a gas's rigid motions into soft vibrations and is fitted to calculated ones, so their prefactors are only typical ones. On 919 calculated states, most of them outside that fit, it misses the free energy's thermal part by 12% on average (about 13-fold in a rate at 280 °C), and by far more with bulky ligands, so it's shifted to match a like calculated state where there is one. For a bulky precursor that is bonded or reacting on an insulator's layer, that shift instead comes from fits of ours to how tightly its structure is held, made on about 4,000 calculated states. With each face left out in turn, they miss those states' thermal part by 5% on average (about threefold in a rate at 250 °C). They're less sure in the most crowded states, and at a top that is no saddle. On a conductor's layer the same fits are used, and are less sure, since they were made on insulators. They're corrected there by half of their mean miss on the clean face, for that precursor or else for others. Every site is taken to cover 0.2 nm², to match the calculated one, to ignore its neighbours and to trap each molecule that strikes it while it's empty. Desorption follows from that by detailed balance. “At once” marks a constant over kT/h, about 10¹³ s⁻¹, where this theory fails and no spread is given. A reaction's rate is how fast an unreacted site is converted for good, if that were its only reaction. A product can fall back until its by-product leaves, or until a further step uses it up, which is assumed to take a second. Only the time that a site spends unreacted is counted, so a rate can exceed that step's. An H atom that splits off an arriving molecule on a metal is assumed not to return. The rate includes the wait for a molecule, so it can't exceed the collisions, and methods that all reach that limit may still differ on the barrier. Tunnelling, other conformers and a weakly bound molecule's free gliding are left out, so the spread isn't the whole error. These are single steps on an ideal face, and not rates of growth."}, "known_errors": ["This method's transition states missed our check against measurements: r²SCAN+rVV10 put 18 of 19, mostly of small molecules on silicon and metals, lower against the gas than experiments do, and was off by 0.38 eV on average (76% of their mean size, or 3.7 decades in a rate at 250 °C), and rev-vdW-DF2 by 0.30 eV (59%). A second check judged r²SCAN+rVV10's mean errors by pass marks that we fixed beforehand. Its measurements are mostly of small molecules, and its desorptions mostly of weakly bound ones, near 200 K. The 55 free-energy barriers to desorption from metals were 22% off, mostly too high, which passes, but is no better than guessing one value for all (rev-vdW-DF2 was 30% off, mostly too low, and misses). Without Au and Ag r²SCAN+rVV10's error is 32%, which would miss. The 31 on bare oxides and graphite were 18% off, which passes (rev-vdW-DF2 was 29% off, and misses). The 20 prefactors of desorption were 1.5 decades off, mostly too high, which only just passes, but is no better than guessing one value for all. The 16 free-energy barriers to a first reaction on metals were 26% off, mostly too low, which misses (rev-vdW-DF2 was 26% off, mostly too low, and misses). The 14 free-energy barriers to a layer's decomposition on metals were 51% off, mostly too high, which misses, and is no better than guessing one value for all (rev-vdW-DF2 was 50% off, and misses). The worst was four times too high, in a perfect layer that left its fragments no free site, and 3 more layers gave no value. The 10 chances that a precursor reacts at a collision were 4.2 decades off, too high in 8, which misses, and is no better than guessing one value for all (rev-vdW-DF2 was 4.0 decades off, too high in 8, and misses). About half of those references are our estimates from the dose that saturates a face, whereas the calculation is for its best site. The 12 chances that H₂ or CH₄ reacts at a collision with a metal were 1.6 decades off, too high in 12, which passes (rev-vdW-DF2 was 1.0 decades off, too high in 10, and passes). The 43 full layers' densities were 27% off, which misses. On metals the outcome was right for 42 of 43 molecules that react on heating, and 18 of 27 that leave whole, which misses. Another 5 of its slowest cases hadn't ended. No rate was checked for a precursor of Mo, Ru or Hf, on a native oxide, or for any precursor on a layer.", "The layer is one packing in a small periodic cell, on an ideal slab, and a missing molecule repeats in every cell. A real layer has a range of gaps, and boundaries and dirt, and can spread aside to make room. A co-reactant can also change it, as by hydrolysing a silane's remaining ligands. So these numbers don't say whether a real film grows. No barrier in a layer has been checked against a measurement.", "Forty cases on layers were searched again, from another seed and with twice the effort. In r²SCAN+rVV10, 76 bound states moved by 0.06 eV on average (5% of the binding), and three were lower by 0.2 to 0.9 eV. 126 reactions' tops moved by 0.15 eV (13% of their mean distance from the gas's level): 12 were lower by 0.2 to 1.3 eV, and 14 higher by 0.2 to 1.0. So the fastest rate at 250 °C moved over a hundredfold on 17 of 75 faces. Both searches share their potentials and their rules for sites, and can miss the same path.", "Outside the rates, energies are electronic ones, extrapolated to no smearing, with no zero-point, thermal or entropy terms and no spin–orbit coupling. They hold for this slab and coverage, and the slab's size wasn't varied for this case.", "These are calculated steps on ideal slabs, and no forecast of whether or where a film grows, even where the methods agree. A rule that we built on such steps called 22 of 50 published cases of selective deposition rightly (44%), where always saying “no selectivity” gets 25."], "on_the_full_layer": {"the_layer_alone": {"room_above_the_roomiest_site_Å": 2.6, "work_function_eV": 3.48, "dipole_e_Å": 1.42}, "binding": {"value": {"quantity": "adsorption energy of the whole precursor, which is negative where it binds", "eV": {"r²SCAN+rVV10": -0.81, "optB88-vdW": -0.95, "rev-vdW-DF2": -0.7}, "agreement": "The slab's 3 methods with dispersion agree on the sign, and span 0.25 eV, or 31% of r²SCAN+rVV10's value."}, "held_by": "no bond or hydrogen bond, going by distances", "shortest_distances_Å": {"its H to an inhibitor's H": 2.15}, "height_of_its_Ru_above_the_undisturbed_layer's_highest_heavy_atom_Å": 3.9, "bader_charge_of_the_bound_molecule_e": -0.01}, "reactions": [{"sort": "scission of one of its C–H bonds", "equation": "Ru(EtCp)₂ → C₁₄H₁₇Ru* + H*, by C–H scission", "outcome": "DFT converged a saddle, which in the learned potential leads from the whole precursor to the products.", "doubts": ["Some of these results are doubtful; see the notes after them."], "values": [{"quantity": "energy of the saddle, from the layer and the gas apart", "eV": {"r²SCAN+rVV10": 0.97, "optB88-vdW": 0.72, "rev-vdW-DF2": 1.16}, "agreement": "The slab's 3 methods with dispersion agree on the sign, and span 0.44 eV, or 45% of r²SCAN+rVV10's value."}, {"quantity": "barrier, from the bound precursor to the saddle", "eV": {"r²SCAN+rVV10": 1.78, "optB88-vdW": 1.68, "rev-vdW-DF2": 1.85}, "agreement": "The slab's 3 methods with dispersion span 0.17 eV, or 10% of r²SCAN+rVV10's value."}, {"quantity": "that top less the same reaction's on the clean face, each from its own reactants apart, in its own cell and at its own best site, which needn't be the same one", "eV": {"r²SCAN+rVV10": 3.91, "optB88-vdW": 3.13, "rev-vdW-DF2": 3.68}, "agreement": "The slab's 3 methods with dispersion agree on the sign, and span 0.78 eV, or 20% of r²SCAN+rVV10's value."}, {"quantity": "reaction energy with all the products on the surface, from the layer and the gas apart", "eV": {"r²SCAN+rVV10": 0.22, "optB88-vdW": 0.02, "rev-vdW-DF2": 0.46}, "agreement": "The slab's 3 methods with dispersion agree on the sign, and span 0.44 eV, or 200% of r²SCAN+rVV10's value."}], "states": [{"state": "the reaction's top", "energy_eV": 0.97, "lengths_Å": {"C150–H157": 1.53, "H157–Ru77": 1.62, "C150–Ru77": 2.12}, "height_of_its_Ru_above_the_undisturbed_layer's_highest_heavy_atom_Å": 2.0, "bonded_neighbours_Å": {"Ru77": "H157 1.62, C150 2.12, 9 Ru at 2.66 to 2.79", "C150": "C151 1.45, C156 1.45, Ru77 2.12, Ru149 2.34", "H157": "Ru77 1.62"}, "bader_charges_e": {"Ru77": 0.07, "C150": -0.25, "H157": 0.0}, "work_function_eV": 3.24, "dipole_e_Å": 1.64}, {"state": "the products on the surface", "energy_eV": 0.22, "lengths_Å": {"C150–H157": 2.52, "H157–Ru77": 1.8, "C150–Ru77": 2.12}, "height_of_its_Ru_above_the_undisturbed_layer's_highest_heavy_atom_Å": 2.0, "bonded_neighbours_Å": {"Ru77": "H157 1.80, C150 2.12, 9 Ru at 2.64 to 2.79", "C150": "C156 1.45, C151 1.46, Ru77 2.12, Ru149 2.31", "H157": "Ru77 1.80, Ru98 1.85, Ru78 1.90"}, "bader_charges_e": {"Ru77": 0.21, "C150": -0.29, "H157": -0.27}, "work_function_eV": 3.33, "dipole_e_Å": 1.57}], "positions_Å": {"the reaction's top": "Ru77 9.41 0.85 12.50; Ru81 10.75 3.15 12.28; Ru149 10.35 1.71 16.52; C150 9.36 1.79 14.41; C151 8.39 1.86 15.48; C152 7.21 0.96 15.64; C153 6.69 0.83 17.06; C154 8.67 3.01 16.28; C155 9.83 3.66 15.77; C156 10.30 2.86 14.67; H157 9.38 0.31 14.02; H158 6.42 1.35 14.97; H159 7.47 -0.03 15.23; H160 7.47 0.45 17.72; H161 5.84 0.15 17.10; H162 6.36 1.80 17.45; H163 8.09 3.34 17.13; H164 10.29 4.56 16.15; H165 11.27 3.02 14.19; C166 10.33 1.01 18.59; C167 10.64 -0.11 17.77; C168 9.87 -1.40 17.73; C169 10.75 -2.63 17.91; C170 11.86 0.19 17.08; C171 12.30 1.49 17.48; C172 11.35 2.00 18.42; H173 9.47 1.09 19.24; H174 9.11 -1.37 18.52; H175 9.32 -1.49 16.79; H176 11.31 -2.58 18.85; H177 11.47 -2.72 17.09; H178 10.15 -3.55 17.91; H179 12.40 -0.47 16.42; H180 13.19 1.99 17.15; H181 11.39 2.96 18.90"}, "notes_on_the_results": {"doubts": ["The search moved inhibitors by up to 2.5 Å across the face, and the energies include that. No barrier to those moves was calculated, so the layer may block more than this shows.", "In the reaction's top, 1 of the layer's groups had risen over 1.5 Å from the face. Its energy includes that, but no barrier to it was calculated.", "In the products on the surface, 1 of the layer's groups had risen over 1.5 Å from the face. Its energy includes that, but no barrier to it was calculated."]}}], "not_searched": ["No attack on the inhibitor was searched, since none of the usual sorts suits it and this precursor.", "The clean face's reaction Ru(EtCp)₂ → Ru(EtCp)* + EtCp* wasn't searched here."], "rates": {"celsius": [150, 250, 350], "gas_pressure_Pa": 10, "log10_collisions_with_a_site_per_second": [4.2, 4.1, 4.1], "the_whole_molecule": {"vibrations": "estimated", "entropy_of_adsorption_J_per_mol_K_at_250_C_and_1_bar": -198, "desorption": {"log10_prefactor_per_second_at_250_C": 18.2, "arrhenius_activation_energy_eV_at_250_C": {"r²SCAN+rVV10": 0.7, "rev-vdW-DF2": 0.58, "optB88-vdW": 0.84}, "log10_rate_constant_per_second": {"r²SCAN+rVV10": [9.9, 11.5, 12.6], "rev-vdW-DF2": [11.3, 12.6, "at once"], "optB88-vdW": [8.2, 10.2, 11.4], "spread": [3.1, 2.4, null]}}, "log10_share_of_sites_taken_if_it_did_not_react": {"r²SCAN+rVV10": [-5.7, -7.4, -8.5], "rev-vdW-DF2": [-7.1, -8.5, -9.4], "optB88-vdW": [-4.0, -6.0, -7.3], "spread": [3.1, 2.5, 2.1]}}, "reactions": [{"equation": "Ru(EtCp)₂ → C₁₄H₁₇Ru* + H*, by C–H scission", "note": "By r²SCAN+rVV10 at 150 °C its H could return within a second, so its rate holds only if that H is carried off.", "vibrations": "estimated", "over_its_transition_state_from_the_bound_molecule": {"log10_prefactor_per_second_at_250_C": 12.4, "arrhenius_activation_energy_eV_at_250_C": {"r²SCAN+rVV10": 1.57, "rev-vdW-DF2": 1.65, "optB88-vdW": 1.47}, "log10_rate_constant_per_second": {"r²SCAN+rVV10": [-6.3, -2.7, -0.3], "rev-vdW-DF2": [-7.2, -3.5, -0.9], "optB88-vdW": [-5.1, -1.8, 0.5], "spread": [2.1, 1.7, 1.4]}}, "log10_reverse_rate_constant_per_second": {"r²SCAN+rVV10": [4.3, 5.9, 7.0], "rev-vdW-DF2": [4.8, 6.3, 7.4], "optB88-vdW": [4.8, 6.3, 7.3], "spread": [0.5, 0.4, 0.4]}, "log10_chance_that_a_colliding_molecule_reacts_before_it_leaves": {"r²SCAN+rVV10": [-16.2, -14.3, -12.9], "rev-vdW-DF2": [-18.5, -16.1, -14.4], "optB88-vdW": [-13.3, -11.9, -10.9], "spread": [5.2, 4.2, 3.5]}, "log10_rate_per_site_per_second": {"r²SCAN+rVV10": [-12.0, -10.1, -8.8], "rev-vdW-DF2": [-14.3, -12.0, -10.3], "optB88-vdW": [-9.1, -7.8, -6.8], "spread": [5.2, 4.2, 3.5]}}]}}, "on_the_layer_with_one_molecule_missing": {"the_layer_alone": {"room_above_the_roomiest_site_Å": 3.2, "work_function_eV": 3.46, "dipole_e_Å": 1.46}, "reactions": [{"sort": "scission of one of its C–H bonds", "equation": "Ru(EtCp)₂ → C₁₄H₁₇Ru* + H*, by C–H scission"}], "not_searched": ["No further reaction was searched, since in the learned potential the precursor reacts freely with the face itself."], "rates": {"celsius": [150, 250, 350], "gas_pressure_Pa": 10, "log10_collisions_with_a_site_per_second": [4.2, 4.1, 4.1], "the_whole_molecule": {"vibrations": "estimated", "entropy_of_adsorption_J_per_mol_K_at_250_C_and_1_bar": -198, "log10_share_of_sites_taken_if_it_did_not_react": {"r²SCAN+rVV10": [-4.1, -6.0, -7.4], "rev-vdW-DF2": [-6.3, -7.8, -8.9], "optB88-vdW": [-3.3, -5.4, -6.8], "spread": [3.0, 2.4, 2.1]}}, "reactions": [{"equation": "Ru(EtCp)₂ → C₁₄H₁₇Ru* + H*, by C–H scission"}]}}, "run_times": ["annealing of the layer with the learned potential PET-MAD and D3(BJ), 2 runs (136 to 148 atoms): 317 to 379 s each on 16 vCPUs (AMD EPYC).", "search for the precursor's poses on the layer with the learned potential PET-MAD and D3(BJ), 2 runs (169 to 181 atoms): 709 to 715 s each on 16 vCPUs (AMD EPYC).", "search for the precursor's reaction in the layer with the learned potential PET-MAD and D3(BJ), 2 runs (169 to 181 atoms): 1,776 to 1,780 s each on 16 vCPUs (AMD EPYC, Intel Xeon).", "r²SCAN+rVV10 relaxation of a molecule in the DFT code, with the learned potential PET-MAD choosing the steps (33 atoms): 253 s on 16 vCPUs (AMD EPYC).", "r²SCAN+rVV10 single point of a molecule in the DFT code, with a search for lower electronic states (33 atoms): 33 s on 16 vCPUs (AMD EPYC).", "r²SCAN+rVV10 relaxation, with the learned potential PET-MAD choosing the steps, 15 runs (136 to 181 atoms): 73 to 3,502 s each on 16 vCPUs (AMD EPYC, Intel Xeon).", "anneals by molecular dynamics, and relaxations with a learned potential, and not DFT, 7 runs (169 to 181 atoms): 131 to 265 s each on one shared H100.", "r²SCAN+rVV10 single point, with a search for lower electronic states, 9 runs (136 to 181 atoms): 1,554 to 8,338 s each on 16 vCPUs (AMD EPYC, Intel Xeon).", "r²SCAN+rVV10 search for a saddle in the DFT code, with the learned potential PET-MAD choosing the steps, 4 runs (169 to 181 atoms): 393 to 1,532 s each on 16 vCPUs (AMD EPYC, Intel Xeon).", "rev-vdW-DF2 single point, with a search for lower electronic states, 9 runs (136 to 181 atoms): 713 to 2,937 s each on 16 vCPUs (AMD EPYC, Intel Xeon).", "optB88-vdW single point, with a search for lower electronic states, 9 runs (136 to 181 atoms): 634 to 3,545 s each on 16 vCPUs (AMD EPYC, Intel Xeon).", "rev-vdW-DF2 single point of a molecule in the DFT code, with a search for lower electronic states (33 atoms): 31 s on 16 vCPUs (Intel Xeon).", "optB88-vdW single point of a molecule in the DFT code, with a search for lower electronic states (33 atoms): 23 s on 16 vCPUs (AMD EPYC)."]}